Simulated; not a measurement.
{"formula": "BaHg2F8", "space_group": "I422", "property": "orbital make-up of the electronic states", "method": {"name": "r²SCAN, with Löwdin's projections of the states", "program": "our DFT code", "known_error": "In our tests on 61 crystals, our DFT code and VASP agreed within 0.05 eV on a centre and 1 point on a share nine times in ten, but another choice of orbitals often changes a share by 10 to 60% of itself, and typically moves a centre by 0.1 eV, or by 0.3 for an early metal's d and 0.7 for a metal's p."}, "notes": ["Our DFT code projects the states on free atoms' orbitals, made orthogonal by Löwdin's method, and our own script averages over energy, so counts and shares are approximate.", "A shell's centre is the mean energy of the middle 80% of its filled states, over all its element's atoms, and its marks are the means around their 10% and 90% points. Its count includes its share of the bonds, so a formally empty shell has one too.", "What a shell has below the lowest energy that is counted, as in the 2s bands of N, O and F, is left out, so its count can be short.", "Energies are from the valence-band top, and states are counted down to −12 eV, or −17 for Ba 5p and Hg 5d. A shell may have gaps between its marks, so its centre is a mean and needn't be a level. Weight in a distant band can pull a mark far out, and the centre too.", "The shares of the highest filled and the lowest empty state are means over any states that are degenerate with them. Those within 0.3 eV can differ, since a flatter band nearby can outweigh that state.", "The rest of the states lies in shells that aren't named, such as most elements' outer s, or in no orbital, as between the atoms. Most metals' empty p shells aren't projected on, so their neighbours' counts and shares take in part of that weight.", "The empty d shell of Ba is projected on for the shares, and not for the counts.", "The d shell of Ba is wide enough to take in part of the neighbours' states, so its weight in the filled states can be too high.", "These states are calculated without spin–orbit coupling, which would split Ba 5p and Hg 5d.", "The remaining notes are on the crystal's structure and ground state.", "r²SCAN can choose the wrong magnetic order, or give one to a crystal that really has none."], "caution": "The crystal's structure or ground state is in some doubt; see the notes after the results.", "values": {"filled_shells": {"Ba 5p": {"electrons_per_atom": 6.0, "centre_eV": -9.36, "lower_mark_eV": -9.4, "upper_mark_eV": -7.9}, "Hg 5d": {"electrons_per_atom": 9.5, "centre_eV": -5.15, "lower_mark_eV": -6.4, "upper_mark_eV": -1.9}, "F 2p": {"electrons_per_atom": 5.6, "centre_eV": -2.26, "lower_mark_eV": -4.9, "upper_mark_eV": -1.3}}, "shares_within_0.3_eV_of_the_valence_band_top_percent": {"F 2p": 66, "Hg 5d": 32, "Ba 5d": 1, "the rest": 2}, "shares_within_0.3_eV_of_the_conduction_band_bottom_percent": {"F 2p": 63, "Hg 5d": 34, "Ba 5d": 1, "the rest": 2}, "shares_of_the_highest_filled_state_percent": {"F 2p": 67, "Hg 5d": 31, "Ba 5d": 1, "the rest": 2}, "shares_of_the_lowest_empty_state_percent": {"F 2p": 63, "Hg 5d": 34, "Ba 5d": 1, "the rest": 2}}, "structure": {"cell": {"a": 5.658, "c": 12.501}, "sites": [["Ba", "2a", 0, 0, 0], ["Hg", "4d", 0, 0.5, 0.25], ["F", "16k", 0.1859, 0.3047, 0.8598]], "relaxed_in": "r²SCAN", "starting_structure": "a calculated one from the Alexandria database"}, "ground_state": {"method": "r²SCAN", "program": "our DFT code", "energy_above_hull_meV_per_atom": 18, "magnetic_order": "antiferromagnetic", "kind_of_order_is_decided_in_this_method": false}, "notes_on_the_results": {"notes": ["The highest energy at which Ba 5p holds most of the states is −9.31 eV, and the next band begins 2.35 eV above that.", "The remaining notes are on the crystal's structure and ground state.", "Another structure of this formula, one built by analogy with a form of BaSc₂F₈, in space group C2, lies 17 meV per atom below the crystal.", "The magnetic order is undecided, since the lowest states are too close to rank with confidence.", "The gap depends on the order: in r²SCAN and on the same k-points, another state, with a net moment of 2.0 μB per formula unit, has a gap that is 0.11 eV narrower.", "At its size, the gap in r²SCAN is typically 20 to 40% too narrow, by our tests, and can be under half the real one."]}, "run_times": {"this_property": ["Our DFT code, r²SCAN single point with density of states, 2 runs (22 atoms, 75 k-points, 500-point k-mesh for the density of states, spin-polarised): 68 to 80 s each on 16 vCPUs (AMD EPYC).", "Of these, the runs added for the analysis of the shells (methods run: r²SCAN) used 18 vCPU-minutes.", "Of these, the runs added for the analysis of the band edges (methods run: r²SCAN) used 21 vCPU-minutes.", "A calculation may also rest on runs that weren't added for it."]}}